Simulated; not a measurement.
{"formula": "MnIn2TeO8", "space_group": "Cmmm", "property": "magnetic ground state among collinear orders", "method": {"name": "r²SCAN+U (U = 1.7 eV on Mn)", "program": "dft", "known_error": "On oxides and halides with a U in our tests, it told rightly whether a magnet has a net moment or is an antiferromagnet in 158 of 184, missed measured ordered moments by 0.3 μB on average, and gave an order to 10 of 11 that really have none. Its competing phases and elements may have used one too. Put on one zero, their energies agreed within 0.13 meV per atom in nine of ten, but about one magnetic run in fifty ended in another state."}, "notes": ["The moments are spins alone, and a site's is that within a sphere whose radius is about 0.4 of its atom's shortest bond.", "A label such as O1 counts that element's sites, in the structure's order.", "The values with spin–orbit coupling rest on a further run, with no atom moved and the spins started along c. All the others leave it out.", "In our tests on oxides, the gap in r²SCAN with a U missed measured ones by 0.5 eV on average, and was about as often too wide as too narrow."], "caution": "Some of these results are doubtful; see the notes after them.", "structure": {"cell": {"a": 6.568, "b": 6.913, "c": 6.203}, "sites": [["Mn", "2a", 0, 0, 0], ["In", "4l", 0, 0.5, 0.2424], ["Te", "2d", 0, 0, 0.5], ["O", "4g", 0.2819, 0, 0], ["O", "4h", 0.2901, 0, 0.5], ["O", "8n", 0, 0.1774, 0.2545]], "relaxed_in": "r²SCAN+U (U = 1.7 eV on Mn)", "starting_structure": "a guess, made by putting other elements into a known structure and scaling its cell"}, "values": {"magnetic_order": "antiferromagnetic", "kind_of_order_is_decided_in_this_method": true, "net_moment_μB_per_formula_unit": 0.0, "site_moments_μB": {"Mn": [2.64, -2.64], "O1": [0.03, -0.03], "O3": [0.04, -0.04]}, "with_spin_orbit": {"sizes_of_spin_moments_μB": {"Mn": 2.64}}, "without_it_on_the_same_k_points": {"sizes_of_spin_moments_μB": {"Mn": 2.64}}, "list_of_orders": [{"order": "the ground state's order (spins opposed in half of the Mn–Mn pairs at 4.77 Å and all at 6.20 Å)", "energy_meV_per_magnetic_atom": -2.8}, {"order": "spins opposed in half of the Mn–Mn pairs at 4.77 Å and none at 6.20 Å", "energy_meV_per_magnetic_atom": -2.3}, {"order": "parallel spins", "energy_meV_per_magnetic_atom": 0}, {"order": "spins opposed in none of the Mn–Mn pairs at 4.77 Å and all at 6.20 Å", "energy_meV_per_magnetic_atom": 0.0}, {"order": "spins opposed in all of the Mn–Mn pairs at 4.77 Å and all at 6.20 Å", "energy_meV_per_magnetic_atom": 0.7}]}, "ground_state": {"method": "r²SCAN+U", "program": "dft", "energy_above_hull_meV_per_atom": 94}, "notes_on_the_results": {"notes": ["By their coarse meshes of k-points, the list's energies can be several meV off.", "Spins are opposed in half of the Mn–Mn pairs at 4.77 Å and in all at 6.20 Å. The spins form alternating (111) layers, 3.8 Å apart.", "This is the lowest state found from seven collinear starts. The list's distances and energies, per Mn, are from rougher runs with fewer k-points, on the structure relaxed from parallel spins. With the full k-points, and relaxed only where that promised a gain, this state lies 2.8 meV per Mn below parallel spins. Relaxing this order promised next to no gain, so its structure is the one to which the parallel start relaxed. The list leaves out further states, from +1.3 up."]}}